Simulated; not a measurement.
{"series": "Capture at the (+1/0) level of C_i in diamond, alone and with a neighbouring defect", "what_changes": "the neighbour", "about": "These values are gathered from the members' own records, and the series may have further members that aren't given here. A pair of members is compared in the methods that have both. The methods disagree on it if two put it in opposite orders, each by more than any stated margin, and it's otherwise too close to tell if one is within that margin. Signs are counted likewise. A percentage is null where the mean size is within the margin. Agreement between methods doesn't show that they're right.", "quantities": [{"quantity": "the level above the valence band, in eV", "methods_and_checks": ["DFT, in supercells of 120 to 224 sites, with the screened hybrid HSE06, r²SCAN with 1/ε∞ of exact exchange (DD-r²SCAN), the middle-range hybrid HISS and plain r²SCAN. Each has its own band edges and its own curves, along the line between the two charges' minima. A small v is a vacancy. HSE06's levels passed their lab check, missing 55 measured ones, mostly in Si, Ge and GaN, by 0.13 eV on average (10% of the gap), while HISS's and r²SCAN's failed it. HSE06's differences within a host missed by 0.14 eV, nearly their own mean size, its only three in oxides were about 0.4 eV too shallow, and no gate oxide or silicon nitride was checked."], "members": [{"member": "C_i", "note": "Its own record has further notes.", "HSE06": 1.1, "DD-r²SCAN": 1.05, "HISS": 1.25, "r²SCAN": 0.58}, {"member": "C_i–H_i", "HSE06": 1.09, "DD-r²SCAN": 1.1, "r²SCAN": 0.58}, {"member": "Be_C–C_i", "note": "+1 is never the stable charge if another defect of the same atoms counts at +2 and 0. Its own record has further notes. In Be_C–C_i(+1), Be has left its site. In Be_C–C_i(0), Be has left its site.", "HSE06": 2.8, "DD-r²SCAN": 3.0, "HISS": 3.16, "r²SCAN": 2.36}, {"member": "B_C–C_i", "note": "Its own record has further notes.", "HSE06": 1.17, "DD-r²SCAN": 1.18, "HISS": 1.33, "r²SCAN": 0.71}, {"member": "C_i–C_i", "note": "Its own record has further notes. It's outside the gap in r²SCAN.", "HSE06": 0.35, "DD-r²SCAN": 0.54, "HISS": 0.65, "r²SCAN": -0.02}, {"member": "N_C–C_i", "note": "Its own record has further notes.", "HSE06": 0.73, "DD-r²SCAN": 0.73, "HISS": 0.92, "r²SCAN": 0.24}, {"member": "Mg_C–C_i", "note": "0 is never the stable charge if another defect of the same atoms counts at +1. Its own record has further notes. In Mg_C–C_i(+1), Mg has left its site. In Mg_C–C_i(0), Mg has left its site.", "HSE06": 3.01, "DD-r²SCAN": 3.22, "HISS": 3.43, "r²SCAN": 2.54}, {"member": "Si_C–C_i", "note": "Its own record has further notes.", "HSE06": 0.95, "DD-r²SCAN": 0.95, "HISS": 1.14, "r²SCAN": 0.45}, {"member": "Ge_C–C_i", "note": "Its own record has further notes.", "HSE06": 0.96, "DD-r²SCAN": 0.96, "HISS": 1.15, "r²SCAN": 0.47}, {"member": "As_C–C_i", "note": "Its own record has further notes.", "HSE06": 1.35, "DD-r²SCAN": 1.57, "HISS": 1.78, "r²SCAN": 0.93}, {"member": "Sn_C–C_i", "note": "Its own record has further notes.", "HSE06": 1.15, "DD-r²SCAN": 1.16, "HISS": 1.29, "r²SCAN": 0.72}]}, {"quantity": "the mean of the two charges' relaxation energies, in eV", "methods_and_checks": ["DFT, in supercells of 120 to 224 sites, with the screened hybrid HSE06, r²SCAN with 1/ε∞ of exact exchange (DD-r²SCAN), the middle-range hybrid HISS and plain r²SCAN. Each has its own band edges and its own curves, along the line between the two charges' minima. A small v is a vacancy. These missed their lab check: 20 in HSE06, mostly in GaN, were too large by 0.17 eV on average (53% of their mean), as an offset and not a factor, though changes within a host were good to 28%."], "members": [{"member": "C_i", "note": "Its own record has further notes.", "HSE06": 0.19, "DD-r²SCAN": 0.21, "HISS": 0.16, "r²SCAN": 0.16}, {"member": "C_i–H_i", "HSE06": 0.11, "DD-r²SCAN": 0.11, "HISS": 0.11, "r²SCAN": 0.11}, {"member": "Be_C–C_i", "note": "+1 is never the stable charge if another defect of the same atoms counts at +2 and 0. Its own record has further notes. In Be_C–C_i(+1), Be has left its site. In Be_C–C_i(0), Be has left its site.", "HSE06": 0.67, "DD-r²SCAN": 0.68, "HISS": 0.77, "r²SCAN": 0.6}, {"member": "B_C–C_i", "note": "Its own record has further notes.", "DD-r²SCAN": 0.13, "r²SCAN": 0.12}, {"member": "C_i–C_i", "note": "Its own record has further notes.", "HSE06": 0.19, "DD-r²SCAN": 0.2, "HISS": 0.22, "r²SCAN": 0.17}, {"member": "N_C–C_i", "note": "Its own record has further notes.", "HSE06": 0.14, "DD-r²SCAN": 0.12, "HISS": 0.11, "r²SCAN": 0.13}, {"member": "Mg_C–C_i", "note": "0 is never the stable charge if another defect of the same atoms counts at +1. Its own record has further notes. In Mg_C–C_i(+1), Mg has left its site. In Mg_C–C_i(0), Mg has left its site.", "HSE06": 0.39, "DD-r²SCAN": 0.4, "HISS": 0.45, "r²SCAN": 0.34}, {"member": "Si_C–C_i", "note": "Its own record has further notes.", "HSE06": 0.12, "DD-r²SCAN": 0.13, "HISS": 0.13, "r²SCAN": 0.12}, {"member": "Ge_C–C_i", "note": "Its own record has further notes. In HSE06 Ge_C–C_i(+1) changes its electronic state on the way to the valence band, probably as its remaining electron hops to the carrier's atom.", "HSE06": 0.12, "DD-r²SCAN": 0.12, "HISS": 0.12, "r²SCAN": 0.12}, {"member": "As_C–C_i", "note": "Its own record has further notes.", "HSE06": 0.54, "DD-r²SCAN": 0.74, "HISS": 0.82, "r²SCAN": 0.57}, {"member": "Sn_C–C_i", "note": "Its own record has further notes.", "HSE06": 0.34, "DD-r²SCAN": 0.36, "HISS": 0.49, "r²SCAN": 0.24}]}, {"quantity": "the classical barrier to capturing an electron, in eV, where the level is in the gap and the curves give one under 2.5", "methods_and_checks": ["DFT, in supercells of 120 to 224 sites, with the screened hybrid HSE06, r²SCAN with 1/ε∞ of exact exchange (DD-r²SCAN), the middle-range hybrid HISS and plain r²SCAN. Each has its own band edges and its own curves, along the line between the two charges' minima. A small v is a vacancy. These missed their lab check: half of 16 in HSE06 were 0.12 to 2.3 eV where the measured activation energy is under 0.09, so a high one doesn't show that the real capture is slow."], "members": [{"member": "C_i", "note": "Its own record has further notes. HSE06's is not found, as the level stops moving."}, {"member": "C_i–H_i", "note": "HSE06's is over 2.5."}, {"member": "Be_C–C_i", "note": "+1 is never the stable charge if another defect of the same atoms counts at +2 and 0. Its own record has further notes. In Be_C–C_i(+1), Be has left its site. In Be_C–C_i(0), Be has left its site. HSE06's is 1.2 to 2.1, by where the extension begins. r²SCAN's rests on an extended curve. In HSE06 the range of the electron's barrier includes an extension from a point at which two orbitals seem to mix, which tends to be too high."}, {"member": "B_C–C_i", "note": "Its own record has further notes. HSE06's is not found, as the level stops moving."}, {"member": "C_i–C_i", "note": "Its own record has further notes. HSE06's is over 2.5."}, {"member": "N_C–C_i", "note": "Its own record has further notes. HSE06's is over 2.5."}, {"member": "Mg_C–C_i", "note": "0 is never the stable charge if another defect of the same atoms counts at +1. Its own record has further notes. In Mg_C–C_i(+1), Mg has left its site. In Mg_C–C_i(0), Mg has left its site. HSE06's is 1.6 to 2.4, by where the extension begins. HISS's and r²SCAN's rest on an extended curve. In HSE06 the range of the electron's barrier includes an extension from a point at which two orbitals seem to mix, which tends to be too high."}, {"member": "Si_C–C_i", "note": "Its own record has further notes. HSE06's is over 2.5."}, {"member": "Ge_C–C_i", "note": "Its own record has further notes. HSE06's is over 2.5."}, {"member": "As_C–C_i", "note": "Its own record has further notes. HSE06's is over 2.5."}, {"member": "Sn_C–C_i", "note": "Its own record has further notes. HSE06's is over 2.5."}]}, {"quantity": "the classical barrier to capturing a hole, in eV, where the level is in the gap and the curves give one under 2.5", "methods_and_checks": ["DFT, in supercells of 120 to 224 sites, with the screened hybrid HSE06, r²SCAN with 1/ε∞ of exact exchange (DD-r²SCAN), the middle-range hybrid HISS and plain r²SCAN. Each has its own band edges and its own curves, along the line between the two charges' minima. A small v is a vacancy. These missed their lab check: half of 16 in HSE06 were 0.12 to 2.3 eV where the measured activation energy is under 0.09, so a high one doesn't show that the real capture is slow."], "members": [{"member": "C_i", "note": "Its own record has further notes. HSE06's is not found, as the level stops moving."}, {"member": "C_i–H_i", "note": "HSE06's is over 2.5."}, {"member": "Be_C–C_i", "note": "+1 is never the stable charge if another defect of the same atoms counts at +2 and 0. Its own record has further notes. In Be_C–C_i(+1), Be has left its site. In Be_C–C_i(0), Be has left its site. HSE06's is over 2.5."}, {"member": "B_C–C_i", "note": "Its own record has further notes."}, {"member": "C_i–C_i", "note": "Its own record has further notes.", "HSE06": 0.04}, {"member": "N_C–C_i", "note": "Its own record has further notes. HSE06's is not found, as the level stops moving."}, {"member": "Mg_C–C_i", "note": "0 is never the stable charge if another defect of the same atoms counts at +1. Its own record has further notes. In Mg_C–C_i(+1), Mg has left its site. In Mg_C–C_i(0), Mg has left its site. HSE06's is over 2.5."}, {"member": "Si_C–C_i", "note": "Its own record has further notes."}, {"member": "Ge_C–C_i", "note": "Its own record has further notes. HSE06's is over 1.9. In HSE06 Ge_C–C_i(+1) changes its electronic state on the way to the valence band, probably as its remaining electron hops to the carrier's atom."}, {"member": "As_C–C_i", "note": "Its own record has further notes. HSE06's and r²SCAN's rest on an extended curve."}, {"member": "Sn_C–C_i", "note": "Its own record has further notes. HSE06's is not found, as the level stops moving."}]}]}